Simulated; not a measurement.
{"formula": "CsKSnS3", "space_group": "C2/m", "property": "orbital make-up of the electronic states", "method": {"name": "r²SCAN+rVV10, with Löwdin's projections of the states", "program": "our DFT code", "known_error": "In our tests on 61 crystals, our DFT code and VASP agreed within 0.05 eV on a centre and 1 point on a share nine times in ten, but another choice of orbitals often changes a share by 10 to 60% of itself, and typically moves a centre by 0.1 eV, or by 0.3 for an early metal's d and 0.7 for a metal's p."}, "notes": ["Our DFT code projects the states on free atoms' orbitals, made orthogonal by Löwdin's method, and our own script averages over energy, so counts and shares are approximate.", "A shell's centre is the mean energy of the middle 80% of its filled states, over all its element's atoms, and its marks are the means around their 10% and 90% points. Its count includes its share of the bonds, so a formally empty shell has one too.", "Energies are from the valence-band top, and states are counted down to −17 eV. A shell may have gaps between its marks, so its centre is a mean and needn't be a level. Weight in a distant band can pull a mark far out, and the centre too.", "The shares of the highest filled and the lowest empty state are means over any states that are degenerate with them. Those within 0.3 eV can differ, since a flatter band nearby can outweigh that state.", "The rest of the states lies in shells that aren't named, such as most elements' outer s, or in no orbital, as between the atoms. At the lowest empty state it is so large that the named shells are a poor description. Most metals' empty p shells aren't projected on, so their neighbours' counts and shares take in part of that weight.", "The empty d shell of Cs isn't projected on, so the other atoms' shares take in part of that weight.", "These states are calculated without spin–orbit coupling, which would split Cs 5p and Sn 5p.", "The remaining notes are on the crystal's structure and ground state.", "The gap in r²SCAN+rVV10 is typically 20 to 30% too narrow, by our tests."], "structure": {"cell": {"a": 13.974, "b": 7.023, "c": 10.032, "beta": 127.78}, "sites": [["Cs", "4i", 0.1901, 0, 0.819], ["K", "4i", 0.4194, 0, 0.6387], ["Sn", "4i", 0.1317, 0, 0.1996], ["S", "4g", 0, 0.2576, 0], ["S", "4i", 0.1297, 0, 0.4304], ["S", "4i", 0.3195, 0, 0.2526]], "relaxed_in": "r²SCAN+rVV10", "starting_structure": "a calculated one, made by putting other elements into a structure from the Materials Project or the Crystallography Open Database and relaxing it with the learned potential PET-OMat"}, "values": {"filled_shells": {"Cs 5p": {"electrons_per_atom": 6.0, "centre_eV": -7.24, "lower_mark_eV": -7.4, "upper_mark_eV": -7.0}, "K 3p": {"electrons_per_atom": 6.0, "centre_eV": -12.66, "lower_mark_eV": -12.8, "upper_mark_eV": -12.5}, "Sn 5s": {"electrons_per_atom": 1.1, "centre_eV": -7.78, "lower_mark_eV": -13.1, "upper_mark_eV": -5.3}, "Sn 5p": {"electrons_per_atom": 2.0, "centre_eV": null, "lower_mark_eV": null, "upper_mark_eV": -1.8}, "S 3p": {"electrons_per_atom": 4.9, "centre_eV": -1.22, "lower_mark_eV": -3.9, "upper_mark_eV": -0.2}}, "shares_within_0.3_eV_of_the_valence_band_top_percent": {"S 3p": 97, "the rest": 3}, "shares_within_0.3_eV_of_the_conduction_band_bottom_percent": {"S 3p": 43, "Sn 5s": 33, "Sn 5p": 5, "the rest": 19}, "shares_of_the_highest_filled_state_percent": {"S 3p": 97, "Sn 5p": 1, "the rest": 2}, "shares_of_the_lowest_empty_state_percent": {"S 3p": 30, "Sn 5s": 19, "the rest": 50}}, "ground_state": {"method": "r²SCAN+rVV10", "program": "our DFT code", "energy_above_hull_meV_per_atom": 0, "magnetic_order": "none"}, "notes_on_the_results": {"notes": ["Part of Sn 5p lies far down, among the s bands, which pull its lower mark down to −11.8 eV, and can pull its centre too, which comes out at −5.08 eV, so neither is given as a value.", "The highest energy at which Cs 5p holds most of the states is −7.04 eV, and the next band begins 0.95 eV above that. The highest energy at which K 3p holds most of the states is −12.54 eV, and the next band begins 0.60 eV above that."]}, "run_times": {"this_property": ["Our DFT code, r²SCAN+rVV10 single point with density of states (12 atoms, 5×5×5 k-mesh, 10×10×10 k-mesh for the density of states): 71 s on 16 vCPUs (Intel Xeon)."]}}